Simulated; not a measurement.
{"formula": "RbCa2NpO6", "space_group": "R3", "property": "refractive index and optical absorption", "method": {"name": "r²SCAN with spin–orbit coupling, by independent particles, with the shift that would give HSE06's gap without the coupling, and without excitons, local fields or phonons", "program": "dft", "known_error": "In our tests it missed 15 measured gaps of compounds of Tl, Pb or Bi by 0.4 eV on average, mostly too low, and eight refractive indices were 4% too high."}, "notes": ["Each transition is smeared by 0.1 eV, which limits how well an onset is placed.", "The remaining notes are on the crystal's structure and ground state.", "Where empty 5f levels set the gap, that in r²SCAN can be far narrower than a hybrid functional's, and we haven't tested it against measurement.", "With spin–orbit coupling a gap in r²SCAN is usually too narrow, so it needn't be nearer the real one than the gap without."], "caution": "Some of these results are doubtful; see the notes after them.", "values": {"refractive_index_at_long_wavelengths": 1.92, "electronic_permittivity": 3.68, "refractive_index_at_589_nm": 1.98, "refractive_index_at_589_nm_by_polarisation": {"across c": 1.99, "along c": 1.96}, "birefringence_at_long_wavelengths": 0.023, "birefringence_at_589_nm": 0.027, "abbe_number": 18, "onset_of_direct_absorption_at_1_per_μm_eV": 3.01, "onset_above_band_gap_eV": 0.01, "onset_of_direct_absorption_at_10_per_μm_eV": 4.28, "direct_absorption_at_589_nm_per_μm": 0, "efficiency_of_an_ideal_solar_cell_0.5_μm_thick_by_direct_absorption_percent": 3.8}, "structure": {"cell": {"a": 5.948, "c": 16.008}, "sites": [["Rb", "3a", 0, 0, 0], ["Ca", "3a", 0, 0, 0.2146], ["Ca", "3a", 0, 0, 0.7372], ["Np", "3a", 0, 0, 0.5344], ["O", "9b", 0.0051, 0.3001, 0.4705], ["O", "9b", 0.1139, 0.7332, 0.281]], "relaxed_in": "r²SCAN", "starting_structure": "a calculated one from the Alexandria database"}, "ground_state": {"method": "r²SCAN", "program": "dft", "energy_above_hull_meV_per_atom": 92, "magnetic_order": "none"}, "notes_on_the_results": {"notes": ["Every transition is moved up by 1.69 eV, which without the coupling would make the least direct gap 3.31 eV, as in HSE06. The coupling narrows r²SCAN's least direct gap by 0.30 eV, to 1.31 eV, which the shift makes 3.01 eV. It narrows r²SCAN's band gap by 0.30 eV, and the same change turns the 3.30 eV in HSE06 into 3.00 eV.", "The polarisations' onsets lie close together: their spread, from where one reaches 1 per μm to where all do, is 0.05 eV.", "Up to 10 eV, the mean ε₂, smoothed by 0.1 eV, has 5 peaks, of which the lowest in energy and the most prominent are 0.76 at 3.7 eV, 5.0 at 4.9 eV, 6.3 at 7.3 eV and 6.7 at 8.7 eV.", "Sunlight (AM1.5G) offers 1.9 mA/cm² above the band gap of 3.00 eV, of which a film 500 nm thick on a mirror, with no reflection at its front, absorbs 1.5. With only the radiative loss of a perfect absorber with that gap, a film's efficiency would be 3.8%. That is as uncertain as the absorption near the edge.", "Without the coupling, by the same functional and shift, absorption would reach 1 per μm at 3.33 eV, which is 0.03 eV above its band gap of 3.30 eV; the spread between polarisations would be 0.08 eV; the index at 589 nm would be 1.99; the Abbe number would be 20.1; a film's efficiency would be 1.8%.", "With an empty 5f shell, the real absorption can begin far under HSE06's gap. UO₃'s begins about 1 eV under it (Wei et al., Chem. Sci. 16, 6744, 2025), and uranyl salts absorb from 2.5 eV (Skrodzki et al., Sci. Rep. 8, 11629, 2018), though our HSE06 gives UO₂F₂ a gap of 5.0 eV. The shift exceeds the unshifted direct gap with the coupling, so the strength of the absorption near the edge is uncertain. r²SCAN misplaces the f levels of Np, so the transitions from or to them are unreliable."]}, "run_times": {"this_property": ["r²SCAN single point (10 atoms, 4×4×4 k-mesh): 14 s on 4 vCPUs (Intel Xeon).", "HSE06 single point (10 atoms, 4×4×4 k-mesh): 38 s on 16 vCPUs (Intel Xeon).", "r²SCAN+SOC single point with band energies (10 atoms, 4×4×4 k-mesh, with a search for the band edges over many further k-points): 1.9 min on 16 vCPUs (Intel Xeon).", "r²SCAN+SOC single point with independent-particle optics (10 atoms, 98 k-points, 6,272-point k-mesh for the optics, 112 empty bands): 13 min on 32 vCPUs (AMD EPYC).", "r²SCAN single point with independent-particle optics (10 atoms, 98 k-points, 6,272-point k-mesh for the optics, 56 empty bands): 8.2 min on 16 vCPUs (Intel Xeon).", "r²SCAN single point with independent-particle optics (10 atoms, 100 k-points, 56 empty bands, k·p interpolation between the k-points): 3.1 min on 4 vCPUs (Intel Xeon).", "Together these used 10 vCPU-hours."]}}